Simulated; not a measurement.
{"formula": "Na2CuMgF6", "space_group": "P2_1/c", "property": "relaxed structure and formation energy", "method": {"name": "r²SCAN", "program": "dft", "known_error": "On oxides and halides in our tests, it missed measured formation enthalpies by 0.07 eV per atom and volumes by 1% on average. Its competing phases and elements may have used any of our builds. Put on one zero, their energies agreed within 0.13 meV per atom in nine of ten, but about one magnetic run in fifty ended in another state."}, "notes": ["A learned potential took the relaxation's first steps, and DFT finished it. No distortion of lower symmetry was looked for, except any that an order of spins or orbitals brings, so the crystal may be unstable against one.", "The hull is built from a list of measured and predicted phases of these elements, in the same method. Most of those were relaxed by a learned potential and then loosely by DFT, which in a few left the potential's cell as it was.", "In our tests the cohesive energies of 22 transition metals missed by 0.4 eV per atom on average, and a compound carries its elements' errors in proportion.", "A label such as F1 counts that element's sites, in the structure's order.", "The formation energy is relative to bcc Na, fcc Cu, hcp Mg and F₂ molecules.", "Our list of phases has no other structure of this formula, so none was compared.", "r²SCAN can choose the wrong magnetic order, or give one to a crystal that really has none."], "caution": "Some of these results are doubtful; see the notes after them.", "structure": {"cell": {"a": 5.399, "b": 5.606, "c": 9.152, "beta": 125.41}, "sites": [["Na", "4e", 0.2687, 0.059, 0.7531], ["Cu", "2a", 0, 0, 0], ["Mg", "2d", 0.5, 0, 0.5], ["F", "4e", 0.1437, 0.0331, 0.2429], ["F", "4e", 0.2573, 0.6911, 0.0536], ["F", "4e", 0.3624, 0.206, 0.0501]], "relaxed_in": "r²SCAN", "before_relaxation": {"source": "a calculated one from the Alexandria database", "space_group": "P2_1/c", "cell": {"a": 5.441, "b": 5.619, "c": 9.47, "beta": 125.06}, "sites": [["Na", "4e", 0.2647, 0.0538, 0.7502], ["Cu", "2a", 0, 0, 0], ["Mg", "2d", 0.5, 0, 0.5], ["F", "4e", 0.1514, 0.0346, 0.2511], ["F", "4e", 0.254, 0.6991, 0.0515], ["F", "4e", 0.358, 0.2065, 0.053]]}}, "values": {"formation_energy_eV_per_atom": -2.895, "energy_above_hull_meV_per_atom": 20, "cohesive_energy_eV_per_atom": 4.2, "band_gap_eV": 1.06, "gap_is_direct": true, "least_direct_gap_eV": 1.06, "density_g_per_cm3": 3.65, "volume_Å3_per_atom": 11.29, "magnetic_order": "ferromagnetic", "kind_of_order_is_decided_in_this_method": false, "net_moment_μB_per_formula_unit": 1.0, "dimensions_of_bonding": 3, "is_polar": false, "nearest_neighbours_Å": {"Cu–F": 1.89, "Mg–F": 1.96, "Na–F": 2.27}, "neighbours": {"Na": "8 F at 2.27 to 2.69 Å [1 more F at 3.19 Å]", "Cu": "6 F (2 at 1.89, 2 at 2.08 and 2 at 2.09 Å) [CuF₆ octahedron, uneven bonds]", "Mg": "6 F (2 at 1.96, 2 at 1.97 and 2 at 2.01 Å) [MgF₆ octahedron]", "F1": "1 Cu at 1.89 Å, 1 Mg at 2.01 Å and 2 Na at 2.31 and 2.37 Å", "F2": "1 Mg at 1.96 Å, 1 Cu at 2.09 Å and 3 Na (1 at 2.27, 1 at 2.53 and 1 at 2.69 Å)", "F3": "1 Mg at 1.97 Å, 1 Cu at 2.08 Å and 3 Na (1 at 2.29, 1 at 2.56 and 1 at 2.59 Å)"}, "shortest_distances_of_other_pairs_Å": {"Na–Mg": 3.08, "Na–Cu": 3.11, "Cu–Mg": 3.73, "Na–Na": 3.74}, "lowest_mixture_of_other_formulas": [{"formula": "NaCuF3", "space_group": "P-1", "share_of_atoms": 0.5, "formation_energy_eV_per_atom": -2.317, "structure_is_from": "the Materials Project"}, {"formula": "NaMgF3", "space_group": "Pnma", "share_of_atoms": 0.5, "formation_energy_eV_per_atom": -3.513, "structure_is_from": "the Materials Project"}], "energy_above_that_mixture_meV_per_atom": 20}, "notes_on_the_results": {"notes": ["The lowest orders that were compared lie within 1 meV per magnetic atom of each other, so in this method the crystal would order only below about 10 K, if at all, unless other pairs of spins couple more strongly.", "Through its 8 F, Na shares faces with 1 Cu and 1 Mg, edges with 4 Na, 2 Cu and 2 Mg, and corners with 6 Na, 1 Cu and 1 Mg. Through its 6 F, Cu shares faces with 2 Na, edges with 4 Na, and corners with 2 Na and 6 Mg. Through its 6 F, Mg shares faces with 2 Na, edges with 4 Na, and corners with 2 Na and 6 Cu.", "The magnetic order is undecided, since the lowest states are too close to rank with confidence.", "The gap depends on the order: in r²SCAN and on the same k-points, another state, with opposed spins and no net moment, has a gap that is 0.09 eV wider.", "The band gap is direct, at Γ. Both edges of the gap belong to the minority spin.", "Without a U, the gap in r²SCAN of a compound with moments on an open d shell can be several times too narrow."]}, "run_times": {"relaxation_and_ground_state": ["The learned potential PET-MAD, first guess at the structure, which DFT may not use (20 atoms): 12 s on 4 vCPUs (AMD EPYC).", "r²SCAN single point, 7 runs (20 atoms): from 16 s (54 k-points, spin-polarised, light settings) to 41 s (48 k-points, spin-polarised, light settings) on 4 vCPUs (Intel Xeon), summing to 2.8 min.", "r²SCAN single point, 11 runs (spin-polarised): from 6 s (40 atoms, 24 k-points, light settings) to 41 s (20 atoms, 200 k-points) on 16 vCPUs, summing to 3.0 min.", "r²SCAN relaxation (20 atoms, 90 k-points, spin-polarised, 9 steps): 30 s on 16 vCPUs (Intel Xeon).", "r²SCAN single point with band energies, 2 runs (20 atoms, 200 k-points, spin-polarised): 29 s (bands at 22 k-points) and 31 s (bands at 114 k-points) on 16 vCPUs (Intel Xeon).", "Together these used 84 vCPU-minutes."]}}